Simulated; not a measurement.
{"formula": "Pd3AuO6", "space_group": "Cmmm", "property": "optical response and colour of a metal", "method": {"name": "r²SCAN", "program": "dft", "known_error": "In our tests on 21 metals, its reflectance near 633 nm missed the measured one by 4 percentage points in the median, but by 19 to 28 in copper, TiN and AuAl₂, and in an earlier test by 38 in VN."}, "notes": ["The spectrum is that of independent particles, without local fields or spin–orbit coupling. The free electrons' damping isn't calculated, but taken as 0.1 eV. The transitions between bands are smeared by 0.1 eV, and their lifetimes, which would smooth peaks and dips, are left out.", "A reflectance is a flat surface's at normal incidence, and the colour is that of its mirror reflection in daylight. They and ε are means over polarisations. The film is free-standing and has that mean ε, and the sunlight is AM1.5G. The sphere is far smaller than the wavelength, and a value for a range is a mean over photon energy. The dip is the lowest clear local minimum from 390 to 750 nm, and its place is only rough.", "The lowest plasmon is taken as the first energy at which ε₁ rises through zero with an ε₂ under 2, or under 5 if that zero is sharp. The strongest peak of energy loss can lie far higher. Over 8 eV ε₁ often grazes zero, so the plasmon can be many eV wide, and another zero could have counted. Its energy hasn't been tested against measurement."], "structure": {"cell": {"a": 7.428, "b": 10.125, "c": 3.101}, "sites": [["Pd", "2a", 0, 0, 0], ["Pd", "4f", 0.25, 0.25, 0.5], ["Au", "2b", 0.5, 0, 0], ["O", "4j", 0, 0.3524, 0.5], ["O", "8p", 0.1956, 0.1306, 0]], "relaxed_in": "r²SCAN", "starting_structure": "a calculated one from the Open Quantum Materials Database"}, "values": {"unscreened_plasma_energy_of_free_electrons_eV": 2.19, "least_unscreened_plasma_energy_over_polarisations_eV": 1.96, "polarisation_of_plasmon_and_onset": "along c", "lowest_plasmon_eV": 8.62, "interband_onset_eV": null, "reflectance_percent": {"450 nm": 42, "550 nm": 44, "633 nm": 43, "650 nm": 44}, "permittivity_at_633_nm": {"ε1": 4.6, "ε2": 13}, "dip_in_reflectance": {"wavelength_nm": 480, "reflectance_percent": 41}, "interband_ε2": {"0.5 eV": 9.4, "0.75 eV": 12, "1 eV": 14, "1.25 eV": 21, "1.5 eV": 13, "2 eV": 13, "3 eV": 13, "5 eV": 5.2}, "colour_CIELAB": {"L*": 71, "a*": -1, "b*": 1, "C*": 2}, "sunlight_absorbed_by_an_opaque_piece_percent": 55, "daylight_through_a_10_nm_film_percent": 32, "width_of_hyperbolic_range_eV": 0.04, "absorption_of_a_small_sphere_in_water_um2_per_um3": {"400 to 700 nm": 16, "700 to 1350 nm": 5.0}, "mean_interband_ε2_from_800_to_2500_nm": 15}, "ground_state": {"method": "r²SCAN", "program": "dft", "energy_above_hull_meV_per_atom": 38, "magnetic_order": "none"}, "notes_on_the_results": {"notes": ["The free electrons' plasma energy is 2.19 eV (2.0 along a, 2.1 along b and 2.5 along c). The plasmon is given for light polarised along c, where the crystal conducts best. That polarisation's ε₁ first rises through zero at 0.53 eV, but with an ε₂ of 7.9 that is too damped to count as a plasmon. The lowest zero that is sharp, or has little loss, is the plasmon at 8.62 eV. By axis, the lowest plasmons are: none under 8 eV (a zero at 0.33 eV is too damped) along a, 4.64 eV (a zero at 0.37 eV is too damped) along b and none under 8 eV (a zero at 0.53 eV is too damped) along c.", "Up to 8 eV, the mean ε₂ of the transitions between bands has local peaks of 21 at 1.2 eV, 18 at 1.7 eV and 6.4 at 5.4 eV. For light polarised along c, the ε₂ of the transitions between bands is already over 1 at 0.3 eV, the lowest energy that is looked at, so no onset is given. A clear window, in which it stays under 1 just above the plasmon, is looked for only where the plasmon lies under 5 eV.", "At 633 nm, depending on the polarisation, it reflects 43% along a, 45% along b and 41% along c, a contrast of 5 points by the unrounded values.", "Between 0.5 and 5 eV, a small sphere of it in water absorbs with its most prominent peak at 4.10 eV, where its cross-section for each volume is 65 μm² per μm³ and ε is −2.8 + 5.2i for the polarisation that absorbs most. The sphere's plasmon needs ε₁ near −3.5 and a small ε₂.", "From 6.32 eV to 8 eV, the highest that is looked at, ε₁ is negative for one polarisation and positive for another, and that is the widest of several such stretches. But to count as hyperbolic it has to be larger in size than ε₂ in both, and no such range is 0.05 eV wide. Within that stretch it comes nearest at 7.16 eV, where ε is 1.0 + 2.6i along a, −1.1 + 2.9i along b and −1.7 + 3.2i along c."]}, "run_times": {"this_property": ["r²SCAN single point with independent-particle optics (10 atoms, 480 k-points, 240-point k-mesh for the optics, 109 bands, k·p interpolation between the k-points): 74 s on 4 vCPUs (AMD EPYC)."]}}